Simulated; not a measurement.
{"formula": "Mg5Sn2", "space_group": "Ibam", "property": "Mössbauer parameters", "of": {"nucleus": "119Sn"}, "method": {"name": "r²SCAN", "program": "dft", "known_error": "In our tests its isomer shifts missed 27 measured ones by 0.12 mm/s on average, and its splittings were typically a quarter off, and too large for tin(II)."}, "notes": ["The parameters are for atoms at rest. Velocities are for the γ ray of 23.87 keV. The splitting has the sign of eQVzz, for the excited level's tabulated quadrupole moment Q of −132 mb (Stone, IAEA, INDC(NDS)-0833, 2021).", "The isomer shift is against CaSnO₃ or SnO₂, from the density at the nucleus by a straight line that is fitted to the measured shifts of 27 sites. How well it ranks similar crystals hasn't been tested.", "Spin–orbit coupling is left out, which can move the gradients at and beside Sn. In our tests it moved some heavy elements' by next to nothing, and Bi's in Bi₂Se₃ by over half."], "structure": {"cell": {"a": 7.305, "b": 14.08, "c": 6.277}, "sites": [["Mg", "4a", 0, 0, 0.25], ["Mg", "8g", 0, 0.229, 0.25], ["Mg", "8j", 0.1716, 0.4091, 0], ["Sn", "8j", 0.227, 0.6227, 0]], "relaxed_in": "r²SCAN", "starting_structure": "a calculated one, made by putting other elements into a structure from the Materials Project or the Crystallography Open Database and relaxing it with the learned potential PET-OMat"}, "values": {"sites": {"Sn": {"isomer_shift_mm_per_s": 1.99, "quadrupole_splitting_mm_per_s": 0.38, "Vzz_1e21_V_per_m2": -4.21, "asymmetry": 0.7, "Vzz_axis": "at 34° to its shortest bond (to Mg)"}}}, "ground_state": {"method": "r²SCAN", "program": "dft", "energy_above_hull_meV_per_atom": 85, "magnetic_order": "none"}, "notes_on_the_results": {"notes": ["By Löwdin's projections, Sn's valence shell holds 1.76 s and 4.32 p electrons, of which the p orbital along the axis of Vzz holds 1.47 electrons, and the two across it 1.43 each on average. These counts move charge from anions to cations, so they compare only between sites with like neighbours, and to about 0.03 electron. In our tests an imbalance of under 0.2 electron followed the gradient poorly. In a few test crystals an s electron was worth about +3.6 mm/s of shift, and a p electron −0.4."]}, "run_times": {"this_property": ["r²SCAN single point with electric field gradients, 2 runs (14 atoms): 8 s (300 k-points) and 12 s (600 k-points) on 16 vCPUs (AMD EPYC).", "r²SCAN single point (14 atoms, 320 k-points): 15 s on 16 vCPUs (AMD EPYC).", "Together these used 9.3 vCPU-minutes."]}}